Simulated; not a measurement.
{"formula": "Pu(NO2)3", "space_group": "R3m", "property": "magnetic ordering temperature, exchange couplings and magnons", "method": {"name": "r²SCAN+U (U = 1 eV on Pu) fit to collinear orders' energies, with a classical Monte Carlo", "program": "The DFT code and UppASD 6.0.2", "known_error": "Our tests had too few crystals with such spins to give its error."}, "notes": ["These values belong to the calculated collinear order, which may well not be the real one, and another order would have others.", "The couplings are from the energies of collinear orders, with the relaxed crystal held. 16 runs were made, in cells of up to 40 atoms. The k-meshes have 20 to 54 points. The order's distortion, which is averaged out of the structure, is left out of these runs too. It lowers the calculated order, so the model can understate that order's stability and its ordering temperature.", "The Curie–Weiss temperature is much rougher than an ordering temperature, and can have the wrong sign where couplings compete.", "With the same couplings, quantum spins S would have mean-field and Curie–Weiss temperatures (S + 1)/S times as large as these classical ones.", "With a U the couplings and magnons may still be too strong. Classical spins order too low, which can hide that in the temperature.", "The remaining notes are on the crystal's structure and ground state.", "With spin–orbit coupling a gap in r²SCAN+U is usually too narrow, so it needn't be nearer the real one than the gap without.", "r²SCAN+U can choose the wrong magnetic order, or give one to a crystal that really has none."], "caution": "Some of these results are doubtful; see the notes after them.", "values": {"neel_temperature_K": null}, "structure": {"cell": {"a": 10.197, "c": 4.202}, "sites": [["Pu", "3a", 0, 0, 0], ["N", "9b", 0.155, 0.845, 0.445], ["O", "9b", 0.0842, 0.9158, 0.4957], ["O", "9b", 0.1932, 0.8068, 0.6938]], "relaxed_in": "r²SCAN+U (U = 1 eV on Pu)", "starting_structure": "a calculated one from the Open Quantum Materials Database"}, "ground_state": {"method": "r²SCAN+U", "program": "dft", "energy_above_hull_meV_per_atom": 227, "magnetic_order": "antiferromagnetic"}, "notes_on_the_results": {"notes": ["Because of the f moments of Pu, none of the figures below is given as a value.", "They are fitted to E = −Σ J e·e over pairs of unit vectors, so a positive J favours parallel spins. There are 5 couplings, out to 8.4 Å, which take in those of longer bonds. The fit misses the energies by 0.01 meV per spin, where those energies span 1.4 meV per spin. The spins are Pu 5.0 μB, by the orders' net moments. Spin–orbit coupling is left out, and the functional describes the f moments of Pu badly, so what follows may be far from the truth.", "The chief couplings in meV, each with the first atom's number of such neighbours and how their spins lie: Pu–Pu +0.57 (2 at 4.20 Å, parallel), −0.11 (6 at 6.05 Å, 67% opposed), −0.11 (6 at 6.52 Å, 67% opposed), −0.02 (6 at 8.13 Å, 67% opposed), +0.02 (2 at 8.40 Å, parallel).", "All of one atom's couplings add up to: Pu +1.63 meV. In such a sum each counts as positive where it favours this order. In the model, parallel spins lie 0.93 meV per spin above this order, with the structure held.", "Cooled in UppASD, the model ends in a spiral or canted state, 0.12 meV per spin below this order. That gain is 12.4% of the cooled state's energy. In that state the Pu–Pu pairs at 6.05 Å that are parallel in this order have a mean cosine of −0.50, and the Pu–Pu pairs at 6.52 Å that are parallel in this order have a mean cosine of −0.50.", "In a classical Monte Carlo (UppASD) the cooled state orders at 4.1 K, against 7.2 K in mean field. That state isn't the collinear order that was calculated. The Curie–Weiss temperature is −0.85 K for these classical spins.", "The remaining notes are on the crystal's structure and ground state.", "The ground state's moments on plutonium are the spins alone, without the orbital moments that spin–orbit coupling brings. The real moments on plutonium, and their order, may be quite different, or they may vanish.", "An order of the f orbitals shifts atoms by up to 0.07 Å, which is averaged out in the structure that is given."]}, "run_times": {"this_property": ["r²SCAN+U single point, 6 runs (20 atoms, spin-polarised): from 59 s (54 k-points) to 1.8 min (45 k-points) on 4 vCPUs (Intel Xeon), summing to 8.5 min.", "r²SCAN+U single point, 10 runs (40 atoms, spin-polarised): from 33 s (20 k-points) to 2.0 min (3×3×3 k-mesh) on 16 vCPUs, summing to 11 min.", "UppASD, classical Heisenberg Monte Carlo temperature scan with the model's ground state (2 spins and 22 couplings per cell, supercells of some thousands of spins): 20 s on 16 vCPUs (AMD EPYC).", "Together these used 3.5 vCPU-hours."]}}